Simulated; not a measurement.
{"formula": "Sr3AlSb3", "space_group": "Cmce", "property": "point defect", "of": {"defect": "interstitial Al"}, "method": {"name": "r²SCAN+rVV10 supercell at one k-point, searched from several starting structures in PBEsol, corrected for its size, and set against HSE06's band edges", "program": "VASP 6.6.1, with our DFT code for the band edges and the permittivity, and pydefect 0.10.1 for the correction", "known_error": "This sort of defect wasn't checked systematically, but donors' levels deeper than 0.1 eV were 0.4 eV from measured ones on average, and anion vacancies' 0.6 eV; formation energies were 0.5 eV off for Schottky and Frenkel pairs, nearly all in halides, and a like calculation of neutral oxygen vacancies was 0.8 eV off."}, "notes": ["Charges from +3 to −1 were calculated, in a supercell of 56 atoms whose images lie 10.8 Å apart. There, at one k-point, VASP relaxed ten defect structures with PBEsol, and then, with r²SCAN+rVV10, the best at each charge that the defect held. A relaxation stops, often at its first step in the second functional, once it is predicted to gain under 4 meV more in the first or 8 meV in the second, and that gain is counted. One that runs out of steps may have up to 50 meV left. The size correction (after Kumagai and Oba) uses a static permittivity of 15.0 to 16.7 by axis.", "The remaining notes are on the crystal's structure and ground state.", "Without spin–orbit coupling, a narrow gap in r²SCAN+rVV10 of a compound of Sb, Te, Hg or Tl can be too wide as well as too narrow.", "With spin–orbit coupling a gap in r²SCAN+rVV10 is usually too narrow, so it needn't be nearer the real one than the gap without."], "caution": "Some of these results are doubtful; see the notes after them.", "structure": {"cell": {"a": 20.421, "b": 6.906, "c": 13.524}, "sites": [["Sr", "8f", 0, 0.1888, 0.1466], ["Sr", "16g", 0.1758, 0.1968, 0.8703], ["Al", "8d", 0.4138, 0, 0], ["Sb", "8f", 0, 0.2125, 0.3929], ["Sb", "16g", 0.1605, 0.2115, 0.6223]], "relaxed_in": "r²SCAN+rVV10", "starting_structure": "a calculated one from the Materials Project"}, "values": {"host_band_gap_eV": 1.02, "stable_charges": [3, 2, 1, 0], "transition_levels": [{"charges": "+3/+2", "above_valence_band_eV": 0.33, "below_conduction_band_eV": 0.7}, {"charges": "+2/+1", "above_valence_band_eV": 0.45, "below_conduction_band_eV": 0.58}, {"charges": "+1/0", "above_valence_band_eV": 1.0, "below_conduction_band_eV": 0.02, "kind": "shallow donor"}], "formation_energy_with_fermi_level_at_valence_band_top_eV": {"+3": 0.43, "+2": 0.76, "+1": 1.21, "0": 2.21}, "formation_energy_with_fermi_level_in_mid_gap_eV": 1.72, "growth_for_these_energies": {"favours_the_defect": "most", "chemical_potentials_from_elements_at_0_K_eV": {"Al": 0.0}, "in_equilibrium_with": ["elemental Al"]}, "opposite_growth": {"chemical_potentials_from_elements_at_0_K_eV": {"Al": -0.57}, "in_equilibrium_with": ["solid SrSb (structure by analogy)"], "adds_to_formation_energy_eV": 0.57}, "unpaired_electrons": {"+3": 0, "+2": 1, "+1": 0}, "capture_of_a_carrier": {"charge_before": 2, "captures": "electron", "zero_phonon_line_eV": 0.58, "relaxation_energy_eV": 0.34, "mean_phonon_energy_meV": null, "huang_rhys_factor": null, "classical_barrier_to_nonradiative_capture_eV": null, "emission_peak_if_radiative_eV": null, "emission_width_at_300_K_eV": null}}, "ground_state": {"method": "r²SCAN+rVV10", "program": "our DFT code", "energy_above_hull_meV_per_atom": 0, "magnetic_order": "none"}, "notes_on_the_results": {"notes": ["Aligned by the mean electrostatic potential, HSE06's valence-band top lies 0.18 eV below r²SCAN+rVV10's, and its conduction-band bottom 0.07 eV above r²SCAN+rVV10's, whose gap is 0.77 eV with the supercell's settings. These values leave out spin–orbit coupling, which narrows the ground state's gap by 0.18 eV. Unless it is said below, a deep level stays put while those edges move, so its depth changes by that edge's shift.", "The level (+1/0) is shallow: no deeper state of its electron was found by a search that began in PBEsol, and a hydrogen-like model with a calculated band mass of 0.46 free-electron masses binds it by roughly 0.025 eV.", "At a charge of +3, it has 4 Sb at 2.73 to 2.79 Å and 4 Sr at 3.27 to 3.33 Å. At a charge of +2, with one unpaired electron, it has 4 Sb at 2.78 to 2.83 Å and 4 Sr at 3.20 to 3.30 Å. At a charge of +1, it has 3 Sb at 2.71 to 2.86 Å, 3 Sr at 2.98 to 3.19 Å and 1 Al at 3.28 Å.", "At a charge of +2 the defect can capture an electron from the conduction-band bottom, which frees 0.58 eV. The atoms then rearrange, by 33.5 amu^½ Å in mass-weighted distance, and give 0.34 eV to phonons, so the emission peaks at 0.24 eV. Of that relaxation, 0.07 eV is the correction for the cell's size, mostly for the ions' polarisation beyond it. The motion and its forces are only those within the cell. An atom moves by 1.5 Å or more, so that distance is too long if a like site lies nearer. By the forces that set off that motion, the phonons' mean energy is 11 meV, and so the Huang–Rhys factor is 31. That makes the band 0.14 eV wide at half its height in the cold, and 0.31 eV at 300 K. The two states' parabolas cross 0.04 eV up, which is the classical barrier to capture without light. Any error in HSE06's gap passes into these energies. One pair of parabolas doesn't describe so long a move, so the phonons' energy, the Huang–Rhys factor and the barrier can't be trusted. By these energies so much of what the capture frees goes to phonons that it would hardly give light, so its peak and width are only for information. In our tests in GaN, this method's emission peaks were 0.15 to 0.9 eV too low.", "The charge +2 is stable by only 0.06 eV, which is within this method's error, so it may not be stable at all. Each charge's spin was chosen in PBEsol, at a k-point that splits degenerate levels, so a higher one may be the true one. Only a few of its possible places were calculated, so a lower one may have been missed. Only the nearest neighbours are listed, so longer bonds may be left out.", "The remaining notes are on the crystal's structure and ground state.", "The ground state's band edges weren't searched for again with spin–orbit coupling, so its gap with that may be too wide."]}, "run_times": {"this_property": ["Our DFT code, r²SCAN single point (28 atoms, 12 k-points): 20 s on 4 vCPUs (Intel Xeon).", "Our DFT code, r²SCAN single point (28 atoms, 48 k-points): 72 s on 16 vCPUs (Intel Xeon).", "Our DFT code, r²SCAN single point with band energies, 3 runs (28 atoms): from 20 s (45 k-points, bands at 4 k-points) to 64 s (45 k-points, bands at 49 k-points) on 16 vCPUs (Intel Xeon), summing to 1.9 min.", "Our DFT code, HSE06 single point (28 atoms, 6 k-points): 78 s on 32 vCPUs (Intel Xeon).", "Our DFT code, r²SCAN DFPT Γ-point phonons, permittivity and Born charges with their ground state (28 atoms, 45 k-points, 128-point k-mesh for the field's response in a reduced basis): 33 min on 32 vCPUs (Intel Xeon).", "pydefect, finite-size charge corrections, 15 runs: 2 to 3 s each on 4 vCPUs (AMD EPYC), summing to 39 s.", "Its runs, timed or not, include those on the perfect crystal, and any on an element, but not those behind its hull of competing phases."]}}